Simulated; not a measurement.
{"formula": "LaPt2Au3", "space_group": "P6/mmm", "property": "Bader charges", "method": {"name": "r²SCAN, with Bader's analysis of the density", "program": "our DFT code", "known_error": "In our tests on over 100 crystals, our DFT code's and VASP's mean charges of an element differed by 0.01 e in the median, and by about 0.3 e at most, in perchlorates, where our DFT code's match a calculation with all the electrons."}, "notes": ["A Bader charge is not an oxidation state: in a salt it's usually smaller, and in an alloy it also counts how the atoms share the space.", "Our own script averages the atoms' charges, and gives any maximum of the density on a bond between two like atoms of a non-metal or metalloid to those atoms.", "Electrons between the atoms, as in an electride, count as an atom's unless the density has a maximum there.", "The values leave out spin–orbit coupling."], "caution": "The crystal's structure or ground state is in some doubt; see the notes after the results.", "structure": {"cell": {"a": 5.5, "c": 4.578}, "sites": [["La", "1a", 0, 0, 0], ["Pt", "2c", "1/3", "2/3", 0], ["Au", "3g", 0.5, 0, 0.5]], "relaxed_in": "r²SCAN", "starting_structure": "a calculated one from the Alexandria database"}, "values": {"mean_charges_e": {"La": 1.78, "Pt": -0.49, "Au": -0.27}, "mean_basin_volumes_Å3": {"La": 21.4, "Pt": 19.5, "Au": 19.8}}, "ground_state": {"method": "r²SCAN", "program": "our DFT code", "energy_above_hull_meV_per_atom": 72, "magnetic_order": "none"}, "notes_on_the_results": {"notes": ["The remaining notes are on the crystal's structure and ground state.", "The crystal lies 72 meV per atom above another structure of this formula, one built by analogy with a form of CePt₂Au₃, in space group Imm2."]}, "run_times": {"this_property": ["Our DFT code, r²SCAN single point with Bader charges (6 atoms, 891 k-points): 23 s on 4 vCPUs (Intel Xeon)."]}}